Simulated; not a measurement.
{"material": "amorphous Al₂Si₂O₇ on monolayer MoSe₂", "family": "amorphous insulators on monolayer channels", "design": {"channel": "MoSe2", "host": "Si", "guest": "Al", "share": 0.5, "nitrogen": 0}, "what": "one periodic stack of amorphous Al₂Si₂O₇ and monolayer MoSe₂, with two interfaces", "formula": "Al26Mo12H8O95Se24Si26", "method": "A stack is periodic, with one perfect trigonal prismatic sheet of 12 formula units between the two faces of a film of the insulator. The film was melted and quenched alone by the learned potential PET-MAD, with every mass set to 25 u, and four hydrogens on each face, which extra anions balance (two H₂O in an oxide). Restraints kept it within 21 Å, the anions apart, and each hydrogen on an anion near its face. That potential, with D3's dispersion, laid the sheet on the film and set the stack's height. Then r²SCAN+rVV10 relaxed its atoms for up to about eight steps at Γ, and r²SCAN at one other k-point lined up the sheet and the film's middle by the potentials at their atoms. The insulator's edges are medians over 6 cells of the glass alone, which PET-MAD quenched and r²SCAN relaxed. They are from PBE0 with 1/ε∞ of exact exchange, in one snapshot of PET-MAD's zero-point and 300 K vibrations. The sheet is cut from the 2H crystal, as r²SCAN+rVV10 relaxes that. Its edges are the free sheet's in HSE06, each moved as spin–orbit coupling moves r²SCAN's. The code is our DFT code, but for the crystal, the spin–orbit shifts and the glass's ε∞, which are VASP's.", "check_against_measurements": {"summary": "This method failed its check, against 20 barriers for holes by photoemission on MoS₂ and WS₂ of one or more layers. A change of insulator was 1.31 eV off (root mean square), where 0.5 was allowed and predicting no change gives 1.28. The values were 1.0 eV off, and the worst, one each of TiO₂ and ZnO, 2.5 eV. Three changes of channel on silica were 0.95 eV off, against 0.57. Six conduction edges by internal photoemission were from 0.4 eV too low to 1.4 eV too high. These figures are from before hydrogen was tethered to the anions in the melt. The channel's gap, which the barrier for electrons subtracts, is unchecked, as are the density, the permittivity and the bonds.", "properties": {}}, "caveats": ["The barriers rest on the dipoles of the film's faces, which the potential and the assumed amount of hydrogen set, and the standard errors leave that out. The potential feels no long-range field, and nothing keeps a film unpolarised. So a stack's barriers are for the film's middle, between faces whose own can differ by 2 eV. An insulator that is grown on a sheet may meet it quite differently, and its screening of the sheet's gap isn't included.", "A stack has a gap if r²SCAN gives it over 0.3 eV at its one k-point. The others are averaged in, and the mean is unsound if they are the majority.", "By our own rule, a cell is partly crystallised if its cations' strongest Bragg peak is over half a perfect crystal's. Glassy ones have 0.15 to 0.4 of it, and some lie between.", "The hybrid's gaps of these glasses can miss those of real films by about 2 eV either way. Silica's is 9.9 eV against a measured 8.9 (Afanas'ev and Stesmans, 2000).", "The quick quench leaves defects in some films, such as molecules of water, or silicon with under four anions."], "this_stack": {"electron_barrier_ev": 1.044, "hole_barrier_ev": 5.712, "r2scan_gap_at_one_k_point_ev": 2.001}, "mean_of_all_stacks": {"electron_barrier_ev": 2.171, "hole_barrier_ev": 4.585, "percent_with_a_gap": 100.0}, "partly_crystallised": false, "strongest_bragg_peak_of_the_cations": 0.214, "closest_pair_across_without_hydrogen": {"atoms": "Se–O", "angstrom": 3.03}, "hydrogens_on_no_anion": 0, "oxygens_with_two_or_more_hydrogens": 0, "silicons_with_under_four_anions": 0, "quench_ps": 13.8, "structure_from_learned_potential": {"lattice_angstrom": [[11.46, 0.0, 0.0], [-5.73, 9.924, 0.0], [0.0, 0.0, 26.79]], "sites_fractional": [["Mo", 0.1777, 0.6556, 0.0578], ["Se", 0.8448, 0.3224, 0.9961], ["Se", 0.8433, 0.3227, 0.1193], ["Mo", 0.3456, 0.989, 0.0567], ["Se", 0.0109, 0.6554, 0.9959], ["Se", 0.0107, 0.6568, 0.1191], ["Mo", 0.1787, 0.1556, 0.0579], ["Se", 0.8443, 0.8236, 0.9955], ["Se", 0.8429, 0.822, 0.1184], ["Mo", 0.3445, 0.489, 0.0578], ["Se", 0.012, 0.1565, 0.9968], ["Se", 0.0114, 0.1555, 0.1199], ["Mo", 0.5108, 0.8225, 0.0575], ["Se", 0.1773, 0.4884, 0.9961], ["Se", 0.1786, 0.4896, 0.1198], ["Mo", 0.5111, 0.3221, 0.0575], ["Se", 0.1778, 0.9896, 0.9952], ["Se", 0.1802, 0.9892, 0.1181], ["Mo", 0.6767, 0.656, 0.0571], ["Se", 0.3441, 0.3218, 0.9963], ["Se", 0.3451, 0.3226, 0.1194], ["Mo", 0.844, 0.9896, 0.0577], ["Se", 0.51, 0.6557, 0.9957], ["Se", 0.5109, 0.6556, 0.1194], ["Mo", 0.6769, 0.1555, 0.0576], ["Se", 0.3434, 0.8206, 0.9957], ["Se", 0.3444, 0.8228, 0.119], ["Mo", 0.8438, 0.4893, 0.0577], ["Se", 0.5121, 0.1564, 0.9952], ["Se", 0.5098, 0.1553, 0.1194], ["Mo", 0.0112, 0.8229, 0.0572], ["Se", 0.6778, 0.4894, 0.9957], ["Se", 0.6768, 0.4902, 0.1192], ["Mo", 0.0112, 0.3227, 0.0581], ["Se", 0.678, 0.9898, 0.9957], ["Se", 0.677, 0.989, 0.1194], ["O", 0.3118, 0.5344, 0.4045], ["Si", 0.6557, 0.8997, 0.5663], ["Si", 0.3628, 0.1816, 0.6393], ["Al", 0.4177, 0.4879, 0.28], ["O", 0.66, 0.8804, 0.6275], ["O", 0.8954, 0.1436, 0.4518], ["O", 0.9461, 0.9937, 0.627], ["O", 0.318, 0.1913, 0.5403], ["Al", 0.7716, 0.4403, 0.3789], ["O", 0.1444, 0.5529, 0.5494], ["Al", 0.3137, 0.8457, 0.6859], ["Si", 0.4861, 0.6275, 0.7944], ["O", 0.2947, 0.5354, 0.6097], ["O", 0.7972, 0.7439, 0.6882], ["Si", 0.9294, 0.7083, 0.3406], ["O", 0.1227, 0.8498, 0.5566], ["Si", 0.662, 0.711, 0.3197], ["O", 0.6141, 0.4899, 0.7017], ["O", 0.459, 0.398, 0.42], ["O", 0.0044, 0.0405, 0.2871], ["O", 0.3174, 0.0337, 0.6158], ["O", 0.3572, 0.4335, 0.2205], ["Si", 0.566, 0.8799, 0.8445], ["Al", 0.3539, 0.0818, 0.4335], ["O", 0.7496, 0.1576, 0.6251], ["Al", 0.0523, 0.1222, 0.6739], ["Si", 0.2683, 0.9074, 0.5772], ["Al", 0.7259, 0.1916, 0.5622], ["Si", 0.084, 0.8123, 0.4477], ["O", 0.9284, 0.6065, 0.7063], ["O", 0.0527, 0.702, 0.7889], ["O", 0.5954, 0.9954, 0.5527], ["O", 0.7949, 0.6274, 0.7751], ["O", 0.9008, 0.33, 0.5696], ["O", 0.8421, 0.4248, 0.782], ["O", 0.5821, 0.0523, 0.3533], ["Si", 0.6974, 0.6273, 0.7305], ["Al", 0.8494, 0.2657, 0.4539], ["Si", 0.3199, 0.3706, 0.8475], ["O", 0.7921, 0.0118, 0.7028], ["O", 0.4722, 0.3196, 0.6065], ["O", 0.3836, 0.5221, 0.5013], ["Si", 0.4848, 0.2697, 0.5389], ["O", 0.2327, 0.0389, 0.2715], ["O", 0.4674, 0.2101, 0.6842], ["O", 0.8093, 0.9957, 0.5478], ["O", 0.7107, 0.9844, 0.8648], ["Al", 0.9535, 0.7274, 0.5506], ["O", 0.8396, 0.0725, 0.3631], ["O", 0.0481, 0.2676, 0.649], ["Al", 0.3206, 0.4181, 0.4411], ["O", 0.9573, 0.1871, 0.8919], ["O", 0.3867, 0.3583, 0.3232], ["O", 0.9979, 0.7729, 0.3949], ["O", 0.4387, 0.9714, 0.4382], ["O", 0.5953, 0.593, 0.2801], ["O", 0.895, 0.5555, 0.3385], ["O", 0.7096, 0.1904, 0.494], ["O", 0.2954, 0.4478, 0.6958], ["Al", 0.2574, 0.4881, 0.5469], ["O", 0.204, 0.272, 0.4707], ["Al", 0.2298, 0.3663, 0.638], ["O", 0.1578, 0.8448, 0.7002], ["O", 0.3531, 0.9282, 0.7559], ["O", 0.4474, 0.8879, 0.8753], ["O", 0.1902, 0.97, 0.4493], ["O", 0.5653, 0.1943, 0.5617], ["O", 0.0131, 0.8071, 0.2965], ["Si", 0.9097, 0.5838, 0.7684], ["Si", 0.5152, 0.6793, 0.493], ["Al", 0.6024, 0.4855, 0.4599], ["O", 0.2616, 0.6668, 0.6884], ["O", 0.1546, 0.9961, 0.7884], ["O", 0.6068, 0.6842, 0.7538], ["O", 0.34, 0.4548, 0.8992], ["Al", 0.8687, 0.0909, 0.8417], ["O", 0.7599, 0.4259, 0.6376], ["Al", 0.9852, 0.7914, 0.6838], ["O", 0.9572, 0.7006, 0.6257], ["O", 0.6484, 0.9436, 0.4258], ["O", 0.1962, 0.3205, 0.5652], ["O", 0.8529, 0.297, 0.7029], ["O", 0.4414, 0.4751, 0.8103], ["Si", 0.2572, 0.5463, 0.7253], ["O", 0.163, 0.7311, 0.457], ["Si", 0.9072, 0.5496, 0.6476], ["Al", 0.5305, 0.0749, 0.5062], ["O", 0.0214, 0.504, 0.6394], ["O", 0.9167, 0.5599, 0.5474], ["Si", 0.0416, 0.0274, 0.7673], ["O", 0.2808, 0.8001, 0.6166], ["O", 0.5601, 0.6877, 0.3662], ["O", 0.611, 0.3555, 0.3554], ["O", 0.7213, 0.8577, 0.295], ["O", 0.0234, 0.9092, 0.2103], ["O", 0.5602, 0.9147, 0.7857], ["O", 0.1737, 0.3237, 0.8242], ["O", 0.5095, 0.963, 0.6913], ["Al", 0.1768, 0.8645, 0.768], ["O", 0.7551, 0.5393, 0.4287], ["Si", 0.5196, 0.0041, 0.7526], ["Si", 0.5232, 0.934, 0.3936], ["O", 0.361, 0.9272, 0.5274], ["O", 0.806, 0.3013, 0.3913], ["Al", 0.674, 0.0218, 0.6651], ["Al", 0.9143, 0.3049, 0.6415], ["Al", 0.8187, 0.7289, 0.4317], ["Al", 0.752, 0.1641, 0.3486], ["Si", 0.9261, 0.9646, 0.5653], ["Al", 0.8507, 0.0176, 0.302], ["O", 0.8099, 0.1542, 0.2859], ["O", 0.8497, 0.8938, 0.4286], ["Si", 0.8038, 0.276, 0.759], ["Si", 0.3992, 0.643, 0.3615], ["O", 0.435, 0.7521, 0.4751], ["O", 0.5785, 0.7476, 0.5462], ["O", 0.0052, 0.9533, 0.71], ["O", 0.8907, 0.2221, 0.7927], ["Si", 0.4577, 0.3165, 0.3642], ["Si", 0.8133, 0.0077, 0.421], ["O", 0.3349, 0.2403, 0.8603], ["Al", 0.0705, 0.304, 0.7746], ["O", 0.7881, 0.7107, 0.3527], ["Si", 0.9797, 0.4682, 0.5338], ["O", 0.4688, 0.1808, 0.4804], ["O", 0.9693, 0.4191, 0.4776], ["Si", 0.0706, 0.9539, 0.268], ["O", 0.6387, 0.1612, 0.7606], ["Si", 0.1915, 0.2081, 0.5251], ["O", 0.2301, 0.2003, 0.6498], ["O", 0.6278, 0.6548, 0.4639], ["Al", 0.5955, 0.3689, 0.6599], ["O", 0.8597, 0.8061, 0.5631], ["O", 0.0593, 0.0656, 0.5356], ["Al", 0.1996, 0.6161, 0.6221], ["Al", 0.328, 0.8151, 0.4741], ["O", 0.9468, 0.7563, 0.4816], ["O", 0.0851, 0.176, 0.7397], ["O", 0.1083, 0.4554, 0.7476], ["Al", 0.7987, 0.8904, 0.6671], ["O", 0.3616, 0.6335, 0.769], ["O", 0.351, 0.584, 0.3071], ["O", 0.3673, 0.159, 0.378], ["O", 0.5721, 0.4205, 0.5187], ["O", 0.9299, 0.0027, 0.807], ["O", 0.4067, 0.7891, 0.3739], ["O", 0.5305, 0.7228, 0.8439], ["H", 0.2615, 0.3897, 0.2162], ["H", 0.2723, 0.0995, 0.2994], ["H", 0.0075, 0.821, 0.2019], ["H", 0.7763, 0.1661, 0.2547], ["H", 0.3953, 0.5512, 0.8958], ["H", 0.2782, 0.1598, 0.8413], ["H", 0.4777, 0.9541, 0.9015], ["H", 0.0491, 0.255, 0.8858]]}, "structure_after_r2scan": {"lattice_angstrom": [[11.46, 0.0, 0.0], [-5.73, 9.924, 0.0], [0.0, 0.0, 26.79]], "sites_fractional": [["Mo", 0.199, 0.5986, 0.0564], ["Se", 0.8654, 0.2658, 0.9944], ["Se", 0.8655, 0.265, 0.1187], ["Mo", 0.367, 0.9317, 0.0557], ["Se", 0.0322, 0.5981, 0.9944], ["Se", 0.033, 0.5991, 0.1186], ["Mo", 0.1999, 0.0988, 0.0566], ["Se", 0.8663, 0.7655, 0.9946], ["Se", 0.8666, 0.7654, 0.1183], ["Mo", 0.3656, 0.4314, 0.0566], ["Se", 0.0334, 0.0987, 0.9945], ["Se", 0.0334, 0.1001, 0.1184], ["Mo", 0.5333, 0.7651, 0.0564], ["Se", 0.1978, 0.4314, 0.9947], ["Se", 0.1985, 0.4317, 0.1181], ["Mo", 0.5321, 0.2651, 0.0565], ["Se", 0.1997, 0.9323, 0.994], ["Se", 0.2022, 0.932, 0.1176], ["Mo", 0.6993, 0.5985, 0.0566], ["Se", 0.3658, 0.2649, 0.9945], ["Se", 0.3658, 0.2652, 0.1189], ["Mo", 0.8668, 0.9327, 0.0566], ["Se", 0.533, 0.5984, 0.9947], ["Se", 0.5321, 0.598, 0.1187], ["Mo", 0.6995, 0.0988, 0.0564], ["Se", 0.3665, 0.7643, 0.9941], ["Se", 0.3665, 0.7653, 0.1182], ["Mo", 0.8657, 0.432, 0.0567], ["Se", 0.5336, 0.0994, 0.9941], ["Se", 0.5323, 0.098, 0.1182], ["Mo", 0.0335, 0.7654, 0.0562], ["Se", 0.6991, 0.4319, 0.9946], ["Se", 0.6986, 0.4317, 0.1187], ["Mo", 0.0316, 0.2649, 0.0563], ["Se", 0.7002, 0.9324, 0.9945], ["Se", 0.6996, 0.932, 0.1185], ["O", 0.3072, 0.5519, 0.4052], ["Si", 0.648, 0.9151, 0.5663], ["Si", 0.3494, 0.1941, 0.6404], ["Al", 0.4109, 0.503, 0.2809], ["O", 0.6535, 0.8968, 0.628], ["O", 0.8884, 0.158, 0.4529], ["O", 0.9424, 0.9998, 0.6246], ["O", 0.3092, 0.2062, 0.5402], ["Al", 0.7638, 0.4538, 0.3802], ["O", 0.1373, 0.568, 0.55], ["Al", 0.3106, 0.8605, 0.6869], ["Si", 0.4862, 0.6459, 0.7951], ["O", 0.2831, 0.5436, 0.611], ["O", 0.7889, 0.754, 0.6863], ["Si", 0.9193, 0.7197, 0.3396], ["O", 0.1158, 0.8614, 0.5563], ["Si", 0.6563, 0.7266, 0.3213], ["O", 0.6058, 0.5021, 0.7012], ["O", 0.4529, 0.4133, 0.4224], ["O", 0.0039, 0.0544, 0.2907], ["O", 0.3074, 0.0474, 0.6158], ["O", 0.3536, 0.4396, 0.2227], ["Si", 0.5641, 0.8983, 0.8436], ["Al", 0.3482, 0.0981, 0.4344], ["O", 0.7432, 0.1752, 0.6244], ["Al", 0.0164, 0.1284, 0.6762], ["Si", 0.261, 0.9207, 0.5778], ["Al", 0.7191, 0.2099, 0.562], ["Si", 0.0786, 0.8266, 0.4457], ["O", 0.9227, 0.6225, 0.7063], ["O", 0.0465, 0.719, 0.7885], ["O", 0.5901, 0.0121, 0.5523], ["O", 0.7867, 0.6412, 0.7741], ["O", 0.894, 0.3469, 0.5695], ["O", 0.8392, 0.4416, 0.7821], ["O", 0.5778, 0.0687, 0.3543], ["Si", 0.689, 0.6407, 0.7296], ["Al", 0.8429, 0.2804, 0.4537], ["Si", 0.331, 0.372, 0.841], ["O", 0.8153, 0.0399, 0.6948], ["O", 0.4625, 0.3313, 0.607], ["O", 0.374, 0.5358, 0.5025], ["Si", 0.4762, 0.2846, 0.5403], ["O", 0.226, 0.033, 0.2919], ["O", 0.4566, 0.222, 0.6845], ["O", 0.8021, 0.008, 0.5478], ["O", 0.7056, 0.0069, 0.8651], ["Al", 0.9471, 0.7411, 0.5485], ["O", 0.832, 0.0858, 0.364], ["O", 0.0356, 0.2811, 0.6489], ["Al", 0.3138, 0.434, 0.4414], ["O", 0.9672, 0.197, 0.8915], ["O", 0.3787, 0.3801, 0.3273], ["O", 0.9967, 0.7912, 0.3922], ["O", 0.4341, 0.9883, 0.4393], ["O", 0.5889, 0.6069, 0.2827], ["O", 0.8856, 0.5673, 0.3395], ["O", 0.7032, 0.2079, 0.4941], ["O", 0.286, 0.4596, 0.6972], ["Al", 0.2465, 0.4984, 0.5481], ["O", 0.196, 0.2866, 0.4699], ["Al", 0.2175, 0.3738, 0.6402], ["O", 0.1543, 0.8588, 0.7004], ["O", 0.3507, 0.9439, 0.7549], ["O", 0.4365, 0.9044, 0.867], ["O", 0.1849, 0.9841, 0.4492], ["O", 0.5579, 0.2091, 0.5624], ["O", 0.9854, 0.8106, 0.2921], ["Si", 0.9036, 0.5999, 0.7685], ["Si", 0.5059, 0.6927, 0.4943], ["Al", 0.5966, 0.5013, 0.4618], ["O", 0.2575, 0.6809, 0.6897], ["O", 0.1501, 0.0119, 0.7874], ["O", 0.6011, 0.7025, 0.7513], ["O", 0.3428, 0.4251, 0.8979], ["Al", 0.8668, 0.104, 0.8437], ["O", 0.753, 0.4385, 0.6384], ["Al", 0.9827, 0.8075, 0.6837], ["O", 0.9508, 0.7159, 0.6253], ["O", 0.6418, 0.9588, 0.4274], ["O", 0.1816, 0.3297, 0.5646], ["O", 0.8424, 0.3049, 0.7038], ["O", 0.4518, 0.4961, 0.8091], ["Si", 0.252, 0.56, 0.7274], ["O", 0.1574, 0.7455, 0.4559], ["Si", 0.8996, 0.5656, 0.6476], ["Al", 0.524, 0.0906, 0.5064], ["O", 0.0138, 0.5192, 0.6402], ["O", 0.9083, 0.5739, 0.5467], ["Si", 0.0337, 0.0396, 0.7672], ["O", 0.2752, 0.8141, 0.6174], ["O", 0.5547, 0.7069, 0.3675], ["O", 0.603, 0.3708, 0.3572], ["O", 0.7205, 0.8731, 0.2967], ["O", 0.0716, 0.9567, 0.2124], ["O", 0.5611, 0.9309, 0.7839], ["O", 0.1835, 0.336, 0.8216], ["O", 0.5138, 0.9825, 0.6922], ["Al", 0.1736, 0.8804, 0.7683], ["O", 0.7485, 0.5533, 0.4304], ["Si", 0.5176, 0.0219, 0.7534], ["Si", 0.5182, 0.9507, 0.3945], ["O", 0.3547, 0.9422, 0.5282], ["O", 0.7986, 0.3148, 0.3914], ["Al", 0.6785, 0.0439, 0.6658], ["Al", 0.9057, 0.323, 0.6416], ["Al", 0.8122, 0.7433, 0.4301], ["Al", 0.7478, 0.1794, 0.3477], ["Si", 0.9194, 0.975, 0.563], ["Al", 0.8502, 0.0339, 0.3028], ["O", 0.8074, 0.1679, 0.2861], ["O", 0.8424, 0.9079, 0.4299], ["Si", 0.8007, 0.2915, 0.7609], ["Si", 0.3938, 0.6604, 0.3619], ["O", 0.4279, 0.7677, 0.4767], ["O", 0.5692, 0.7615, 0.5477], ["O", 0.996, 0.9623, 0.7108], ["O", 0.8886, 0.2385, 0.7943], ["Si", 0.4506, 0.3345, 0.366], ["Si", 0.8067, 0.0224, 0.4217], ["O", 0.3556, 0.2452, 0.8373], ["Al", 0.0694, 0.3186, 0.777], ["O", 0.7789, 0.7221, 0.356], ["Si", 0.9737, 0.4839, 0.5334], ["O", 0.4618, 0.1967, 0.4815], ["O", 0.9636, 0.4337, 0.4775], ["Si", 0.0738, 0.9694, 0.2726], ["O", 0.635, 0.1786, 0.7631], ["Si", 0.1819, 0.221, 0.5242], ["O", 0.2176, 0.2121, 0.6504], ["O", 0.618, 0.6686, 0.4652], ["Al", 0.586, 0.3796, 0.6601], ["O", 0.8497, 0.8157, 0.5601], ["O", 0.0511, 0.0754, 0.5326], ["Al", 0.1934, 0.6296, 0.6238], ["Al", 0.3213, 0.8307, 0.4745], ["O", 0.9416, 0.7699, 0.4796], ["O", 0.0734, 0.1873, 0.74], ["O", 0.1029, 0.4695, 0.7499], ["Al", 0.7914, 0.8964, 0.6623], ["O", 0.3568, 0.6464, 0.7711], ["O", 0.3469, 0.6031, 0.3073], ["O", 0.3595, 0.1763, 0.3795], ["O", 0.5652, 0.4361, 0.5206], ["O", 0.92, 0.0123, 0.8064], ["O", 0.4004, 0.806, 0.3753], ["O", 0.5388, 0.7449, 0.8429], ["H", 0.2595, 0.3921, 0.2149], ["H", 0.2597, 0.0907, 0.3209], ["H", 0.0007, 0.8738, 0.1984], ["H", 0.7897, 0.1917, 0.2537], ["H", 0.4286, 0.4948, 0.9102], ["H", 0.2867, 0.163, 0.822], ["H", 0.4311, 0.9131, 0.9026], ["H", 0.061, 0.2613, 0.8878]]}, "definitions": "The barrier for holes is the channel's valence edge less the insulator's, and that for electrons is the insulator's conduction edge less the channel's. By our own rule, the glass's valence edge passes over one filled level for every 20 anions, which in oxides usually puts it 0.2 to 0.7 eV under the highest, and with nitrogen can put it further. Its conduction edge passes over up to as many empty levels that are spread over fewer than ten atoms.", "run_times": ["r²SCAN and HSE06 on the channel in our DFT code, 2 runs (3 to 12 atoms): 10 to 58 s each on 16 vCPUs (AMD EPYC).", "melt, quench and vibrations of the glass with PET-MAD, 6 runs (121 atoms): 1,973 to 2,787 s each on 4 vCPUs (AMD EPYC).", "r²SCAN relaxation of the glass in our DFT code, 6 runs (121 atoms): 88 to 274 s each on 16 vCPUs (AMD EPYC).", "levels of the glass in our DFT code, once with HSE06 and twice with dielectric-dependent PBE0, 6 runs (121 atoms): 221 to 248 s each on 16 vCPUs (AMD EPYC).", "melt and quench of the film with PET-MAD, 16 runs (155 atoms): 986 to 2,612 s each on 4 vCPUs (AMD EPYC, Intel Xeon).", "relaxation of the sheet on the film with PET-MAD and D3, 16 runs (191 atoms): 326 to 920 s each on 4 vCPUs (AMD EPYC, Intel Xeon).", "r²SCAN+rVV10 relaxation of the stack in our DFT code, 16 runs (191 atoms): 73 to 183 s each on 16 vCPUs (AMD EPYC, Intel Xeon)."]}